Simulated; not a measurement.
{"step": "Si2H6* → 2 SiH3*", "covered_by": "iPr-amd*, 2 in the cell, or 1.3 a nm²", "abbreviations": {"iPr-amd": "N,N'-diisopropylacetamidinate, C8H17N2"}, "face": "CoSi(100)", "about": "Part of a network of reactions for the thermal atomic layer deposition of CoSi on itself. The slab was cut from the crystal at rev-vdW-DF2's lattice (a = 4.419 Å), and is 7.5 Å thick, with its lowest 50% of atoms held and Co and Si outermost. In rev-vdW-DF2 it had the lowest surface energy, by only 1 to 3%, of 29 endings of 6 low-index faces that aren't polar, each in its smallest cell, at chemical potentials midway between those of the film's equilibria with its two neighbouring solids. In rev-vdW-DF2's tests of this slab with Cl, CO and an adatom, a finer k-mesh than the energies' moved an energy of adsorption by up to 0.008 eV (0.5%), a wider cell (where the site was the same) by 0.005 eV (0.3%), and more held layers by 0.01 eV (0.7%), where the percentages are of those energies' mean size. The clean slab has no moment in rev-vdW-DF2, but r²SCAN+rVV10 has a magnetic state that is 20 meV an atom lower, which isn't used.", "method": "Plane-wave PAW DFT in our DFT code. rev-vdW-DF2 made the structures and vibrations, from starts that learned potentials proposed, and r²SCAN+rVV10, optB88-vdW and RPBE are single points on those structures. optB88-vdW is close kin to rev-vdW-DF2, so their agreement shows little. RPBE has no dispersion, so it binds large fragments too weakly, to the slab and to each other. A star marks what is adsorbed. Energies are electronic, with no zero-point energy unless they say so. PET-MAD ran with D3 dispersion. The slab is Co64Si64, with its lowest 64 atoms held, in a cell of 1.56 nm² by 25 Å, with a dipole correction. Its k-mesh is 2×2 shifted for structures and 2×2 shifted for energies, which are extrapolated from a Gaussian smearing of 0.2 eV. Each energy had a search for lower electronic states. rev-vdW-DF2's also tested for a magnet, and the other methods have spin only where it found one. In a bond or a structure the slab's atoms are marked (s) and the layer's (l), and z is from the slab's highest atom under the layer alone. Atoms count as bonded within 1.22 times the sum of their covalent radii plus 0.1 Å, and hollows of different stacking aren't told apart. Wavenumbers are with the slab held still, so by the reduced mass the stretch of a bond to one of its atoms is too low, by up to about half where that atom is much the lighter. The layer is held still too, so the stretch of a heavy atom's bond to one of its light atoms can be several times too low. The layer's copies are spectators, and whatever the equation names is added to them. Every structure has that same count, which stay whole on the slab but are arranged anew, and its energy is taken against the layer alone, as its own search arranged it, which needn't be the lowest way. What is added can squeeze the spectators into the rest of a small cell, which can cost more than on a wide face at this coverage. Only a metal atom that is added, bare or in a complex, may bond to spectators, and not if one of its ligands is their like. Any other bond to one counts as another species, and so as another step. Whether such a layer would form, or last at a process's temperature, isn't tested here. Each reactant and product is at its lowest found, in a cell of its own with the whole layer. But Si2H6* was sought by landing the free molecule, so a lower form may lie behind a barrier. A path may pass through such a form, and the values still count from the given one.", "the_layer_alone_in_rev-vdW-DF2": {"copies_by_their_bonds": {"N to 1 Co; N to 1 Si": 2}}, "search": "The learned potential PET-MAD began 18 scans and 40 guesses with the bonds half made, tried tops in 112 further arrangements of the spectators, and refined the lowest. DFT tried 3 of its lowest paths, and a lower one may exist. Moves between sites, of the spectators too, are taken to be faster than the step.", "known_errors": ["Against 15 barriers of small molecules on Ru, Rh, Ir and NiAl, derived from measurements (three are those of functionals that match molecular beams, one of them RPBE), the mean absolute error was 0.41 eV (46% of the mean size) in rev-vdW-DF2, 0.50 (55%) in r²SCAN+rVV10, 0.35 (39%) in optB88-vdW and 0.16 (18%) in RPBE. On average rev-vdW-DF2 put the 7 from the gas 0.56 eV (77%) too low, the 5 splittings on the surface 0.29 eV (31%) too low and the 3 recombinations 0.28 eV (22%) too high. In rev-vdW-DF2, 29 differences between them of over 0.2 eV (0.87 on average) were 58% off, and 86% had the right sign. So rev-vdW-DF2 missed our pass mark (0.2 eV and 25%, with differences under 50% off and 85% right in sign). RPBE met it. Trends between faces are barely tested. No measured case had a halogen, a precursor or a large ligand, or was on Mo or a silicide.", "That check is of clean faces. Among spectators only two values were checked, water's binding among O on Ru and CO's barrier to burning among O on Rh (with 0.44 of a layer, against the measured 0.5), and the mean absolute error was 0.18 eV (20% of the mean size) in rev-vdW-DF2, 0.33 (37%) in r²SCAN+rVV10, 0.18 (21%) in optB88-vdW and 0.27 (30%) in RPBE. These are too few for a pass.", "A lower arrangement may exist. A fragment that is no step's reactant has seldom had such a start.", "Of 161 random states and tops on covered faces, a search twice as long from another seed found one lower by over 0.1 eV for 29 (18%), by 1.12 eV at most, and only a higher one for 25. It found one for 1 of the 2 that had none.", "In 14 random cases with no spin in the narrower cells, VASP's r²SCAN+rVV10 gave the saddles' heights over their two ends within 0.008 eV of this program's on average (1.0% of their mean size), and 0.04 eV at worst."], "outcome": "The top is a saddle that was converged on DFT's forces, with a negative curvature along its mode. DFT relaxations from its two sides gave the structures before and after it. Those could stop at 0.05 eV/Å, so either may be a shelf and no true minimum.", "top_above_the_reactants_eV": {"covered": {"r²SCAN+rVV10": 1.22, "RPBE": 1.14}, "clean": {"rev-vdW-DF2": 0.52, "r²SCAN+rVV10": 0.61, "optB88-vdW": 0.49, "RPBE": 0.61}}, "top_above_the_free_molecule_eV": {"covered": {"r²SCAN+rVV10": -1.33, "optB88-vdW": -0.93, "RPBE": 0.42, "signs": "differ, but only by RPBE's"}, "clean": {"rev-vdW-DF2": -1.74, "r²SCAN+rVV10": -2.06, "optB88-vdW": -1.56, "RPBE": -0.72}}, "top_above_the_products_eV": {"covered": {"r²SCAN+rVV10": 1.97, "optB88-vdW": 1.62, "RPBE": 1.87}, "clean": {"rev-vdW-DF2": 0.78, "r²SCAN+rVV10": 0.96, "optB88-vdW": 0.62, "RPBE": 0.71}}, "reaction_energy_eV": {"covered": {"rev-vdW-DF2": -0.6, "r²SCAN+rVV10": -0.75, "optB88-vdW": -0.45, "RPBE": -0.73, "range": "0.30 eV, 47% of their mean size (0.30 eV without RPBE)", "signs": "agree"}, "clean": {"rev-vdW-DF2": -0.26, "r²SCAN+rVV10": -0.35, "optB88-vdW": -0.13, "RPBE": -0.09}}, "rise_of_the_top_from_the_clean_face_eV": {"r²SCAN+rVV10": 0.74, "optB88-vdW": 0.63, "RPBE": 1.14, "signs": "agree"}, "entrance": "PET-MAD pressed the molecule through the layer onto the slab and lifted it off in several ways, and DFT relaxed only the highest point of the lowest one or two, with the height of its centre held and springs that keep its bonds from stretching far, which can raise it. A point whose layer then moved by over 0.8 Å is passed over, so the easiest way in may be lower. It lay 6.6 Å from the slab, and at -0.16 eV against the free molecule in rev-vdW-DF2. So no clear barrier over the gas was seen, but the potential may hide one further in. The layer moved by up to 0.3 Å in that relaxation, so a point further in may lie higher.", "rates": {"about": "By transition-state theory, at kT/h over the highest in free energy of the top and the two sides, with no tunnelling, diffusion or count of equivalent paths. Where two fragments meet, a constant is per site, and is to be multiplied by both coverages. The adsorbate's atoms vibrate harmonically on a rigid slab, with imaginary modes and those under 50 cm⁻¹ raised to that, which understates the entropy of what is loosely bound. They leave out the layer's own vibrations and the entropy of its arrangements.", "°C": [200, 300, 400], "forward": {"rev-vdW-DF2_zero_point_change_to_the_top_eV": -0.01, "rev-vdW-DF2_prefactor_over_the_top_at_300_°C_per_s": "5.3e+12", "log10_rate_constant_per_s": {"rev-vdW-DF2": [0.3, 2.5, 4.1], "r²SCAN+rVV10": [-0.2, 2.1, 3.7], "optB88-vdW": [0.3, 2.5, 4.1], "RPBE": [0.7, 2.8, 4.3], "range": [0.9, 0.7, 0.6], "range_without_RPBE": [0.5, 0.4, 0.4]}}, "backward": {"rev-vdW-DF2_zero_point_change_to_the_top_eV": 0.0, "rev-vdW-DF2_prefactor_over_the_top_at_300_°C_per_s": "1.1e+13", "log10_rate_constant_per_s": {"rev-vdW-DF2": [-5.8, -2.5, -0.2], "r²SCAN+rVV10": [-8.0, -4.3, -1.7], "optB88-vdW": [-4.3, -1.2, 0.9], "RPBE": [-6.9, -3.4, -0.9], "range": [3.7, 3.1, 2.6], "range_without_RPBE": [3.7, 3.1, 2.6]}}, "from_the_gas": {"about": "Of an ideal gas that is trapped at every collision, and then either leaves or takes this step, on 15 sites a nm². It assumes a free way to where the path begins, which may be a ready hole in the layer, so the real chance may be orders of magnitude lower.", "collisions_per_site_and_s_at_10_Pa": [10000.0, 9300.0, 8600.0], "log10_chance_per_collision_if_the_way_in_is_free": {"rev-vdW-DF2": [0.0, 0.0, 0.0], "r²SCAN+rVV10": [0.0, 0.0, 0.0], "optB88-vdW": [0.0, 0.0, 0.0], "RPBE": [-9.5, -8.6, -8.0], "range": [9.5, 8.6, 8.0], "range_without_RPBE": [0.0, 0.0, 0.0]}}}, "in_rev-vdW-DF2": {"apart": {"Si2H6*": "Si to 1 Co (×2); H to 1 Co (×2)", "SiH3*": "Si to 2 Co and 2 Si; H to 1 Co"}, "along_the_path": {"before": {"eV_against_the_top_on_the_structures_mesh": -0.61, "parting_Si1–Si5_Å": 2.58, "bonded": "Si to 1 Co and 1 Si (×2); H to 1 Co (×2)"}, "top": {"eV_against_the_top_on_the_structures_mesh": 0.0, "parting_Si1–Si5_Å": 3.39, "bonded": "Si to 1 Co and 2 Si; H to 1 Co (×2); Si to 1 Co and 1 Si"}, "after": {"eV_against_the_top_on_the_structures_mesh": -0.38, "parting_Si1–Si5_Å": 3.94, "bonded": "Si to 2 Co and 2 Si; H to 1 Co (×2); Si to 1 Co and 1 Si"}}, "at_the_top": {"bonds_to_the_slab_Å": {"Si1–Co(s)": [2.17], "Si1–Si(s)": [2.79, 2.8], "H2–Co(s)": [1.62], "Si5–Co(s)": [2.29], "Si5–Si(s)": [2.33], "H8–Co(s)": [1.59]}, "own_bonds_Å": {"Si1–H2": 1.67, "Si1–H3": 1.5, "Si1–H4": 1.51, "Si5–H6": 1.5, "Si5–H7": 1.5, "Si5–H8": 1.67}, "bader_charge_e": -0.01, "bader_charges_e": {"Si1": 1.87, "H2": -0.46, "H3": -0.66, "H4": -0.66, "Si5": 1.7, "H6": -0.65, "H7": -0.65, "H8": -0.5}, "work_function_eV": {"the_layer_alone": 3.44, "with_it": 3.47}, "wavenumbers_cm-1": "222i 89 114 204 262 309 328 396 448 466 534 557 610 674 897 977 1083 1210 1587 1603 2063 2088 2102 2119", "to_the_nearest_spectators_Å": ["H2–H(l) 2.07", "H8–H(l) 2.19"], "structure_Å": "Si1 0.00 0.00 1.78; H2 1.43 0.82 1.47; H3 -0.47 0.76 2.99; H4 0.06 -1.42 2.29; Si5 -1.84 2.84 1.87; H6 -0.65 3.18 2.72; H7 -2.96 2.44 2.78; H8 -2.24 4.39 1.40; Si(s) -0.70 -0.85 -0.79; Si(s) -1.26 1.67 -0.06; Co(s) 0.95 0.63 -0.06; Co(s) -2.29 3.90 -0.11; H(l) 2.47 1.84 2.94; H(l) -3.06 5.77 2.89"}}, "notes": ["Some of the clean face's values are from a cell of another width."], "doubts": ["Some of these results are doubtful; see the notes after them."], "notes_on_the_results": {"doubts": ["On PET-MAD 14 of 56 starts of Si2H6* broke up, so it may split where it reaches the slab, as most of those starts put it in a ready hole in the layer. Its state is only the lowest that stayed whole.", "In rev-vdW-DF2 1 of 3 starts of Si2H6* on the clean face didn't stay as they were. The lowest of those became SiH3SiH2* + H*, 0.05 eV above the given state, which may be short-lived.", "On PET-MAD 16 of 40 starts of Si2H6* on the clean face broke up, so it may split as it lands. Its state is only the lowest that stayed whole."]}, "run_times": ["a search for a fragment's layers with the learned potential PET-MAD (236 atoms): 4,004 s on 16 vCPUs (AMD EPYC).", "anneals by molecular dynamics, and relaxations with a learned potential, and not DFT (182 atoms): 47 s on one shared H100.", "relaxations with a learned potential, and not DFT (182 atoms): 3 s on one shared H100.", "rev-vdW-DF2 relaxation of a slab in our DFT code, 4 runs (182 atoms): 355 to 525 s each on 16 vCPUs (AMD EPYC).", "rev-vdW-DF2 single point on a slab in our DFT code, with a search for lower electronic states, 3 runs (182 to 190 atoms): 168 to 2,266 s each on 16 vCPUs (AMD EPYC, Intel Xeon).", "a search for a fragment's poses with the learned potential PET-MAD (136 atoms): 817 s on 16 vCPUs (AMD EPYC).", "a search for a step's saddles with the learned potential PET-MAD, 2 runs (136 to 190 atoms): 1,512 to 7,006 s each on 16 vCPUs (AMD EPYC, Intel Xeon).", "a search for a fragment's poses among spectators with the learned potential PET-MAD (190 atoms): 2,536 s on 16 vCPUs (AMD EPYC).", "rev-vdW-DF2 search for a saddle and its ends in our DFT code, with the learned potential PET-MAD choosing the steps (190 atoms): 3,480 s on 16 vCPUs (AMD EPYC).", "r²SCAN+rVV10 single point on a slab in our DFT code, with a search for lower electronic states, 2 runs (182 to 190 atoms): 472 to 764 s each on 16 vCPUs (AMD EPYC, Intel Xeon).", "optB88-vdW single point on a slab in our DFT code, with a search for lower electronic states, 2 runs (182 to 190 atoms): 61 to 71 s each on 16 vCPUs (AMD EPYC).", "RPBE single point on a slab in our DFT code, with a search for lower electronic states, 2 runs (182 to 190 atoms): 44 to 72 s each on 16 vCPUs (AMD EPYC, Intel Xeon).", "rev-vdW-DF2 force constants of an adsorbate by finite differences in our DFT code, 2 runs (190 atoms): 582 to 723 s each on 16 vCPUs (AMD EPYC)."]}